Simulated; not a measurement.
{"formula": "Hf3O3N2", "space_group": "Cmcm", "property": "infrared spectrum", "method": {"name": "r²SCAN, from the harmonic vibrations at Γ and the Born charges", "program": "dft", "known_error": "In our tests of r²SCAN on 200 measured infrared and Raman lines of 41 crystals, half of the frequencies were within 1.6% and nine in ten within 7%, soft ones worst, but no intensity was compared with a measurement."}, "notes": ["By symmetry, the optical modes are 8Ag + 5B1g + 3B2g + 8B3g, seen in Raman spectra alone; 7B1u + 7B2u + 4B3u, seen in infrared spectra alone; and 3Au, seen in neither.", "Only a few kinds of bond are examined in naming a mode's motion, so it may also stretch others.", "The lines are at their harmonic, transverse frequencies. Stability away from Γ wasn't calculated. Intensities are areas, averaged over directions and for a mole of the formula as it's written. A relative one has the largest as 100, and is null where symmetry forbids the line. Brackets give the direction of the field that is absorbed. Only the main shares of the kinetic energy are given.", "The values leave out spin–orbit coupling.", "The remaining notes are on the crystal's structure and ground state.", "The gap in r²SCAN is typically 20 to 30% too narrow, by our tests."], "caution": "The crystal's structure or ground state is in some doubt; see the notes after the results.", "values": {"infrared_active_lines": 18, "strongest_line_cm-1": 449, "its_intensity_km_per_mol": 4058, "total_intensity_km_per_mol": 11293, "highest_polar_longitudinal_frequency_cm-1": 780, "lines": [{"frequency_cm-1": 88, "symmetry": "B1u (∥ c)", "relative_intensity": 0, "raman_active": false, "kinetic_energy": "Hf 91%"}, {"frequency_cm-1": 89, "symmetry": "Au", "relative_intensity": null, "raman_active": false, "kinetic_energy": "Hf 90%"}, {"frequency_cm-1": 94, "symmetry": "B1g", "relative_intensity": null, "raman_active": true, "kinetic_energy": "Hf 96%"}, {"frequency_cm-1": 103, "symmetry": "Ag", "relative_intensity": null, "raman_active": true, "kinetic_energy": "Hf 93%"}, {"frequency_cm-1": 123, "symmetry": "B3g", "relative_intensity": null, "raman_active": true, "kinetic_energy": "Hf 99%"}, {"frequency_cm-1": 125, "symmetry": "B3u (∥ a)", "relative_intensity": 0, "raman_active": false, "kinetic_energy": "Hf 99%"}, {"frequency_cm-1": 140, "symmetry": "B2g", "relative_intensity": null, "raman_active": true, "kinetic_energy": "Hf 82%, O 18%"}, {"frequency_cm-1": 146, "symmetry": "B1g", "relative_intensity": null, "raman_active": true, "kinetic_energy": "Hf 93%"}, {"frequency_cm-1": 149, "symmetry": "B2u (∥ b)", "relative_intensity": 0, "raman_active": false, "kinetic_energy": "Hf 94%"}, {"frequency_cm-1": 155, "symmetry": "Ag", "relative_intensity": null, "raman_active": true, "kinetic_energy": "Hf 99%"}, {"frequency_cm-1": 170, "symmetry": "B2u (∥ b)", "relative_intensity": 0, "raman_active": false, "kinetic_energy": "Hf 95%"}, {"frequency_cm-1": 172, "symmetry": "B2g", "relative_intensity": null, "raman_active": true, "kinetic_energy": "O 82%, Hf 18%"}, {"frequency_cm-1": 178, "symmetry": "B3g", "relative_intensity": null, "raman_active": true, "kinetic_energy": "Hf 89%"}, {"frequency_cm-1": 205, "symmetry": "B1g", "relative_intensity": null, "raman_active": true, "kinetic_energy": "O 92%"}, {"frequency_cm-1": 210, "symmetry": "B1u (∥ c)", "relative_intensity": 2, "raman_active": false, "kinetic_energy": "Hf 97%"}, {"frequency_cm-1": 215, "symmetry": "B3g", "relative_intensity": null, "raman_active": true, "kinetic_energy": "Hf 99%"}, {"frequency_cm-1": 235, "symmetry": "Au", "relative_intensity": null, "raman_active": false, "kinetic_energy": "O 93%"}, {"frequency_cm-1": 243, "symmetry": "Ag", "relative_intensity": null, "raman_active": true, "kinetic_energy": "Hf 95%"}, {"frequency_cm-1": 255, "symmetry": "B3u (∥ a)", "relative_intensity": 3, "raman_active": false, "kinetic_energy": "O 94%"}, {"frequency_cm-1": 297, "symmetry": "B1u (∥ c)", "relative_intensity": 73, "raman_active": false, "kinetic_energy": "O 68%, N 20%", "motion": "stretches Hf–O"}, {"frequency_cm-1": 323, "symmetry": "B2u (∥ b)", "relative_intensity": 0, "raman_active": false, "kinetic_energy": "O 85%", "motion": "stretches Hf–O"}, {"frequency_cm-1": 332, "symmetry": "Ag", "relative_intensity": null, "raman_active": true, "kinetic_energy": "O 89%"}, {"frequency_cm-1": 342, "symmetry": "B1u (∥ c)", "relative_intensity": 0, "raman_active": false, "kinetic_energy": "O 55%, N 38%", "motion": "stretches Hf–O and Hf–N"}, {"frequency_cm-1": 399, "symmetry": "B2u (∥ b)", "relative_intensity": 36, "raman_active": false, "kinetic_energy": "O 54%, N 38%", "motion": "stretches Hf–O and Hf–N"}, {"frequency_cm-1": 404, "symmetry": "B3g", "relative_intensity": null, "raman_active": true, "kinetic_energy": "O 95%", "motion": "stretches Hf–O"}, {"frequency_cm-1": 449, "symmetry": "B3u (∥ a)", "relative_intensity": 100, "raman_active": false, "kinetic_energy": "O 50%, N 43%", "motion": "stretches Hf–O and Hf–N"}, {"frequency_cm-1": 463, "symmetry": "B1u (∥ c)", "relative_intensity": 5, "raman_active": false, "kinetic_energy": "O 78%, N 17%", "motion": "stretches Hf–O"}, {"frequency_cm-1": 478, "symmetry": "Ag", "relative_intensity": null, "raman_active": true, "kinetic_energy": "O 56%, N 42%", "motion": "stretches Hf–O"}, {"frequency_cm-1": 484, "symmetry": "B3g", "relative_intensity": null, "raman_active": true, "kinetic_energy": "O 59%, N 37%", "motion": "stretches Hf–O"}, {"frequency_cm-1": 498, "symmetry": "B1g", "relative_intensity": null, "raman_active": true, "kinetic_energy": "O 78%, N 19%", "motion": "stretches Hf–O"}, {"frequency_cm-1": 503, "symmetry": "B2u (∥ b)", "relative_intensity": 35, "raman_active": false, "kinetic_energy": "O 52%, N 44%", "motion": "stretches Hf–O"}, {"frequency_cm-1": 529, "symmetry": "B3g", "relative_intensity": null, "raman_active": true, "kinetic_energy": "N 57%, O 42%", "motion": "stretches Hf–N and Hf–O"}, {"frequency_cm-1": 541, "symmetry": "Ag", "relative_intensity": null, "raman_active": true, "kinetic_energy": "O 58%, N 40%", "motion": "stretches Hf–O and Hf–N"}, {"frequency_cm-1": 551, "symmetry": "Au", "relative_intensity": null, "raman_active": false, "kinetic_energy": "N 97%", "motion": "stretches Hf–N"}, {"frequency_cm-1": 564, "symmetry": "Ag", "relative_intensity": null, "raman_active": true, "kinetic_energy": "N 82%, O 18%", "motion": "stretches Hf–N"}, {"frequency_cm-1": 568, "symmetry": "B1u (∥ c)", "relative_intensity": 5, "raman_active": false, "kinetic_energy": "N 78%, O 21%", "motion": "stretches Hf–N"}, {"frequency_cm-1": 596, "symmetry": "B3g", "relative_intensity": null, "raman_active": true, "kinetic_energy": "N 74%, O 25%", "motion": "stretches Hf–N"}, {"frequency_cm-1": 622, "symmetry": "B3u (∥ a)", "relative_intensity": 10, "raman_active": false, "kinetic_energy": "N 52%, O 47%", "motion": "stretches Hf–N and Hf–O"}, {"frequency_cm-1": 635, "symmetry": "B2u (∥ b)", "relative_intensity": 1, "raman_active": false, "kinetic_energy": "N 51%, O 44%", "motion": "stretches Hf–N and Hf–O"}, {"frequency_cm-1": 650, "symmetry": "B2g", "relative_intensity": null, "raman_active": true, "kinetic_energy": "N 99%", "motion": "stretches Hf–N"}, {"frequency_cm-1": 660, "symmetry": "B1u (∥ c)", "relative_intensity": 2, "raman_active": false, "kinetic_energy": "O 64%, N 36%", "motion": "stretches Hf–O"}, {"frequency_cm-1": 677, "symmetry": "B1g", "relative_intensity": null, "raman_active": true, "kinetic_energy": "N 80%, O 20%", "motion": "stretches Hf–N"}, {"frequency_cm-1": 709, "symmetry": "B3g", "relative_intensity": null, "raman_active": true, "kinetic_energy": "O 72%, N 25%", "motion": "stretches Hf–O"}, {"frequency_cm-1": 723, "symmetry": "B2u (∥ b)", "relative_intensity": 5, "raman_active": false, "kinetic_energy": "N 50%, O 49%", "motion": "stretches Hf–O"}, {"frequency_cm-1": 733, "symmetry": "Ag", "relative_intensity": null, "raman_active": true, "kinetic_energy": "O 68%, N 32%", "motion": "stretches Hf–O"}]}, "structure": {"cell": {"a": 4.031, "b": 10.51, "c": 10.535}, "sites": [["Hf", "4c", 0, 0.1918, 0.25], ["Hf", "8f", 0, 0.1438, 0.5571], ["O", "4c", 0, 0.7519, 0.25], ["O", "8f", 0, 0.0436, 0.116], ["N", "8f", 0, 0.3008, 0.0789]], "relaxed_in": "r²SCAN", "starting_structure": "a calculated one from the Materials Project"}, "ground_state": {"method": "r²SCAN", "program": "dft", "energy_above_hull_meV_per_atom": 25, "magnetic_order": "none"}, "notes_on_the_results": {"notes": ["The Born charges, as means over directions and each element's atoms, are 4.92 for Hf, −2.66 for O and −3.39 for N. A line's dipole needn't follow from the mean Born charges, since their principal values run from 3.94 to 6.95 for Hf, from −4.30 to −0.92 for O and from −4.76 to −2.27 for N.", "The remaining notes are on the crystal's structure and ground state.", "The crystal lies 25 meV per atom above another structure of this formula, one from our own calculations in space group Cmc2_1."]}, "run_times": {"this_property": ["r²SCAN DFPT Γ-point phonons, permittivity and Born charges with their ground state (16 atoms, 48 k-points, further k-points of its own for the field's response): 60 s on 16 vCPUs (AMD EPYC)."]}}